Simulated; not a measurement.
{"material": "amorphous SiO₂/largely crystalline HfO₂ with an oxide layer of 50% In and 50% Na", "family": "dipole layers between amorphous silica and largely crystalline hafnia", "design": {"dopant": "Na", "codopant": "In", "share": 50}, "added_cations_1e14_per_cm2": {"In": 3.63, "Na": 3.63}, "method": "Learned potentials made this structure. NEP89 quenched the two films, and PET-MAD relaxed them, and then, with every mass set to 25 u, melted the middle of the stack at 5000 K, held it at 3200 K for 4.5 ps, cooled it to 1400 K in 9 ps and then to 100 K, and relaxed it. r²SCAN at 500 eV (PAW, Γ point, dipole correction) then relaxed it for up to 12 steps, towards 0.12 eV/Å. Atoms tagged 0 stayed where the potentials put them, and those tagged 2 moved as one body. The undoped stacks' and crystalline oxides' values were calculated beforehand in the DFT code, with the same PAW files. A threshold shift is the vacuum step of a blank, which is the same stack with a layer of HfO₂, less this stack's.", "check_against_measurements": "This method missed its check: for six elements, differences between mean shifts were 0.32 V off, where 0.25 was allowed and predicting no change gives 0.44. That supports a large change's direction, and not its size. The other quantities are unchecked. No measured shift was compared for In. No measured shift was compared for Na.", "limits": "There is no silicon channel, gate metal or fixed charge, and the layer was put at the interface by hand. The potentials have no explicit long-range electrostatics. PET-MAD's energies favour large dipoles more than r²SCAN's do, so it probably exaggerates differences between layers. The slab's free faces can set its gap. The melt's height is fixed by an assumed volume for each oxide, which the added thickness mostly repeats.", "note": "This is one small glass. Its step scatters from glass to glass by 0.6 to 1.2 V, depending on the layer, so only the mean of many is a prediction. A state's shares are as the DFT code divides it among the atoms, and another division would give other shares.", "zero_of_the_shifts": "The blank only adds HfO₂ to HfO₂, which should shift nothing, yet its vacuum step lies 0.26 ± 0.05 V from that of the stack with no layer, for an unknown cause. So the zero of these shifts is unsure by about that much, and those from the blank were mostly more negative than the measured ones.", "threshold_shift_of_all_cells_V": {"mean": -0.918, "standard_error": 0.085, "cells": 128, "mean_from_the_stack_with_no_layer": -0.653}, "r2SCAN": {"vacuum_step_hafnia_less_silica_eV": -1.395, "slab_gap_eV": 3.312, "highest_filled_state_shares": {"O": 0.94, "Si": 0.03, "Hf": 0.0, "Na": 0.0, "In": 0.02}, "lowest_empty_state_shares": {"O": 0.54, "Si": 0.04, "Hf": 0.12, "Na": 0.03, "In": 0.27}, "threshold_shift_V": 0.661, "largest_force_left_eV_per_angstrom": 0.06, "dopants": {"In": {"effective_coordination_number": 4.62, "oxygen_bond_angstrom": 2.124, "share_of_its_oxygens_on_Si": 0.68, "share_of_its_oxygens_on_Hf": 0.47}, "Na": {"effective_coordination_number": 4.29, "oxygen_bond_angstrom": 2.45, "share_of_its_oxygens_on_Si": 0.78, "share_of_its_oxygens_on_Hf": 0.28}}, "Si_O_Si_bridges": 42, "oxygens_on_one_Si": 13, "O_O_bonds": 0}, "structure_from_the_learned_potentials": {"cell_angstrom": [10.5, 10.5, 29.0], "elements": "O O Si O O O O O O O Si O O O Si Si O O Si Si O O Si Si O O Si O Si Si O Si Si Si Si Si O Si Si O Si O Si O O O O O Si O O O O O O Si O O O O O O O Si O O Si O O O O O O Hf Hf Hf O O O Hf O O O O O Hf O O O Hf Hf Hf O O O Hf O O O O O Hf O O O O O O O Hf O O O O Hf O Hf O O Hf Hf O O O Hf O O O O O Hf O Hf Hf Hf Hf O Hf O O O Hf O Hf Na Na Na In In O In O O O O O O In O Na", "tags": "1010001011010010111101101000001110001111111110101111000010000010000101112211222121112211111212222121121221212212111112122111222222211112111222211111111111111111", "positions_angstrom": [[8.389, 8.721, 10.317], [10.096, 2.97, 6.377], [1.063, 9.814, 11.667], [10.276, 7.886, 8.5], [8.275, 9.634, 7.857], [0.673, 5.413, 7.619], [8.584, 4.862, 10.699], [6.567, 9.819, 5.712], [1.108, 6.445, 10.097], [1.364, 0.473, 12.746], [7.968, 6.648, 6.726], [4.527, 7.389, 19.81], [10.433, 0.871, 7.922], [6.603, 4.826, 8.718], [7.999, 9.864, 15.543], [10.237, 1.318, 6.367], [5.581, 2.533, 12.969], [0.918, 2.335, 14.577], [8.0, 1.984, 11.647], [1.867, 5.372, 11.141], [8.426, 7.992, 5.87], [3.508, 2.231, 11.467], [6.726, 3.291, 13.84], [3.906, 7.888, 8.276], [3.32, 6.381, 11.503], [9.047, 0.356, 5.743], [1.273, 0.52, 8.753], [5.052, 3.951, 6.897], [8.095, 9.594, 6.244], [8.754, 8.41, 8.809], [6.124, 5.477, 11.266], [3.612, 7.965, 11.311], [3.113, 2.782, 9.982], [2.573, 0.771, 6.213], [4.541, 2.48, 7.347], [5.128, 10.182, 6.377], [10.102, 9.208, 12.102], [1.892, 1.115, 14.154], [8.478, 9.308, 11.831], [6.971, 2.894, 10.72], [6.985, 4.547, 10.31], [2.258, 8.745, 11.831], [3.962, 2.732, 12.941], [2.855, 4.357, 10.195], [1.333, 5.78, 12.721], [2.347, 10.496, 7.648], [8.037, 2.554, 13.212], [4.578, 6.407, 8.127], [9.775, 3.744, 10.384], [0.606, 4.206, 11.071], [4.826, 8.316, 12.307], [9.445, 2.259, 10.994], [7.896, 7.128, 8.295], [5.435, 1.147, 7.059], [3.135, 2.264, 6.551], [9.962, 4.317, 7.339], [7.804, 0.339, 11.787], [4.354, 2.448, 8.954], [2.32, 7.533, 8.037], [6.473, 6.124, 6.369], [8.878, 5.3, 6.616], [1.109, 0.936, 5.532], [4.0, 8.435, 9.798], [0.96, 6.769, 8.513], [9.624, 3.639, 8.786], [4.681, 8.892, 7.262], [5.628, 5.337, 7.52], [1.855, 1.924, 9.39], [3.78, 10.468, 5.453], [7.735, 8.256, 12.792], [3.475, 1.51, 13.938], [0.967, 10.132, 10.069], [5.646, 5.654, 21.536], [6.901, 2.152, 23.117], [8.192, 4.089, 18.147], [5.464, 2.172, 19.207], [8.369, 5.656, 21.723], [5.647, 2.152, 21.535], [5.609, 0.403, 23.492], [2.961, 7.426, 17.424], [5.607, 7.409, 23.492], [6.107, 0.347, 18.16], [1.996, 0.076, 15.411], [6.538, 10.326, 14.929], [0.354, 3.904, 23.484], [9.485, 7.404, 22.01], [8.18, 0.623, 16.703], [7.18, 8.765, 19.033], [9.112, 3.312, 16.632], [8.38, 7.329, 17.988], [8.117, 0.11, 18.62], [6.903, 9.151, 23.117], [7.502, 2.202, 19.044], [3.121, 2.155, 21.732], [5.65, 9.149, 21.534], [9.484, 3.904, 22.009], [0.355, 0.404, 23.485], [7.524, 5.815, 16.672], [8.371, 9.153, 21.724], [1.755, 0.339, 19.393], [4.024, 9.174, 17.648], [4.233, 7.407, 22.022], [0.741, 1.552, 17.455], [8.051, 7.402, 23.54], [2.796, 3.904, 23.544], [6.059, 3.95, 17.889], [5.608, 3.906, 23.492], [1.609, 3.86, 19.187], [8.048, 3.904, 23.536], [1.646, 9.153, 23.117], [9.595, 3.816, 19.767], [0.354, 7.404, 23.485], [1.532, 9.003, 17.506], [9.671, 0.505, 19.88], [5.4, 5.569, 19.292], [9.357, 10.254, 14.745], [0.654, 2.141, 19.41], [0.397, 5.648, 21.528], [6.875, 4.89, 13.991], [1.647, 5.652, 23.116], [6.903, 5.654, 23.117], [4.956, 6.456, 14.631], [4.47, 0.491, 19.975], [4.058, 1.678, 17.426], [9.484, 0.405, 22.011], [3.119, 9.157, 21.732], [2.795, 0.405, 23.547], [3.12, 5.656, 21.73], [0.394, 2.152, 21.53], [8.05, 0.403, 23.539], [4.235, 0.405, 22.023], [6.253, 3.021, 15.409], [5.89, 5.144, 15.96], [0.561, 9.007, 19.331], [5.241, 9.258, 19.299], [4.236, 3.906, 22.02], [7.341, 5.905, 19.168], [2.452, 0.337, 17.403], [4.517, 3.865, 19.922], [0.396, 9.149, 21.53], [8.367, 2.153, 21.723], [1.648, 2.154, 23.116], [2.793, 7.404, 23.545], [0.504, 5.511, 19.434], [5.566, 10.35, 12.88], [9.825, 6.587, 11.804], [0.272, 4.687, 15.694], [5.654, 1.156, 16.197], [6.17, 6.773, 12.855], [3.561, 4.112, 13.579], [9.902, 1.603, 15.762], [9.795, 5.748, 17.847], [7.962, 8.406, 16.229], [2.157, 6.785, 15.739], [4.588, 6.096, 17.431], [1.782, 7.055, 19.04], [9.768, 7.379, 19.881], [3.001, 6.083, 13.882], [9.529, 9.15, 18.086], [0.543, 8.749, 15.364]]}, "structure_after_r2SCAN": {"cell_angstrom": [10.5, 10.5, 29.0], "elements": "O O Si O O O O O O O Si O O O Si Si O O Si Si O O Si Si O O Si O Si Si O Si Si Si Si Si O Si Si O Si O Si O O O O O Si O O O O O O Si O O O O O O O Si O O Si O O O O O O Hf Hf Hf O O O Hf O O O O O Hf O O O Hf Hf Hf O O O Hf O O O O O Hf O O O O O O O Hf O O O O Hf O Hf O O Hf Hf O O O Hf O O O O O Hf O Hf Hf Hf Hf O Hf O O O Hf O Hf Na Na Na In In O In O O O O O O In O Na", "tags": "1010001011010010111101101000001110001111111110101111000010000010000101112211222121112211111212222121121221212212111112122111222222211112111222211111111111111111", "positions_angstrom": [[8.423, 8.689, 10.328], [10.096, 2.97, 6.377], [1.078, 9.73, 11.559], [10.276, 7.886, 8.5], [8.275, 9.634, 7.857], [0.673, 5.413, 7.619], [8.596, 4.817, 10.727], [6.567, 9.819, 5.712], [1.056, 6.445, 10.094], [1.367, 0.52, 12.463], [7.968, 6.648, 6.726], [4.012, 7.224, 19.275], [10.433, 0.871, 7.922], [6.603, 4.826, 8.718], [7.591, 9.68, 14.997], [10.237, 1.318, 6.367], [5.491, 2.358, 12.796], [0.708, 2.263, 14.31], [8.004, 1.914, 11.564], [1.845, 5.33, 11.036], [8.426, 7.992, 5.87], [3.341, 2.448, 11.492], [6.621, 3.11, 13.717], [3.906, 7.888, 8.276], [3.296, 6.34, 11.449], [9.047, 0.356, 5.743], [1.273, 0.52, 8.753], [5.052, 3.951, 6.897], [8.095, 9.594, 6.244], [8.754, 8.41, 8.809], [6.112, 5.49, 11.192], [3.62, 7.92, 11.269], [3.077, 2.836, 9.925], [2.573, 0.771, 6.213], [4.541, 2.48, 7.347], [5.128, 10.182, 6.377], [10.159, 9.1, 12.057], [1.724, 1.07, 13.944], [8.52, 9.277, 11.856], [6.984, 2.871, 10.683], [6.995, 4.536, 10.293], [2.274, 8.687, 11.817], [3.913, 2.739, 12.963], [2.833, 4.424, 9.992], [1.304, 5.629, 12.621], [2.347, 10.496, 7.648], [7.987, 2.405, 13.168], [4.578, 6.407, 8.127], [9.776, 3.703, 10.372], [0.66, 4.106, 10.964], [4.858, 8.293, 12.199], [9.46, 2.217, 10.974], [7.896, 7.128, 8.295], [5.435, 1.147, 7.059], [3.135, 2.264, 6.551], [9.962, 4.317, 7.339], [7.797, 0.282, 11.646], [4.354, 2.448, 8.954], [2.32, 7.533, 8.037], [6.473, 6.124, 6.369], [8.878, 5.3, 6.616], [1.109, 0.936, 5.532], [3.986, 8.46, 9.779], [0.96, 6.769, 8.513], [9.624, 3.639, 8.786], [4.681, 8.892, 7.262], [5.628, 5.337, 7.52], [1.852, 1.904, 9.402], [3.78, 10.468, 5.453], [7.763, 8.167, 12.746], [3.341, 1.496, 13.902], [0.976, 10.027, 9.976], [5.128, 5.465, 21.044], [6.383, 1.963, 22.625], [7.74, 3.917, 17.645], [5.004, 2.006, 18.693], [7.851, 5.467, 21.23], [5.129, 1.963, 21.043], [5.091, 0.214, 23.0], [2.566, 7.27, 17.175], [5.089, 7.22, 22.999], [5.66, 0.157, 17.63], [1.72, -0.082, 15.076], [6.129, 10.168, 14.416], [-0.164, 3.715, 22.991], [8.967, 7.215, 21.518], [7.828, 0.415, 16.158], [6.74, 8.591, 18.53], [8.789, 3.159, 16.206], [7.91, 7.138, 17.497], [7.668, -0.068, 18.051], [6.385, 8.962, 22.625], [7.056, 2.002, 18.505], [2.603, 1.966, 21.239], [5.131, 8.96, 21.042], [8.966, 3.715, 21.517], [-0.163, 0.214, 22.992], [7.047, 5.602, 16.272], [7.853, 8.964, 21.231], [1.273, 0.234, 19.022], [3.607, 9.023, 17.203], [3.715, 7.218, 21.529], [0.266, 1.293, 17.0], [7.532, 7.213, 23.048], [2.278, 3.715, 23.051], [5.59, 3.793, 17.511], [5.09, 3.717, 23.0], [1.085, 3.684, 18.656], [7.53, 3.715, 23.044], [1.128, 8.964, 22.625], [9.087, 3.659, 19.295], [-0.164, 7.215, 22.992], [1.126, 8.851, 17.164], [9.174, 0.277, 19.385], [4.947, 5.371, 18.849], [8.944, 10.116, 14.169], [0.119, 1.977, 18.913], [-0.121, 5.459, 21.035], [6.644, 4.704, 13.776], [1.129, 5.463, 22.624], [6.384, 5.465, 22.625], [4.817, 6.507, 14.426], [4.003, 0.304, 19.471], [3.622, 1.549, 17.002], [8.966, 0.216, 21.519], [2.601, 8.968, 21.239], [2.277, 0.216, 23.054], [2.601, 5.467, 21.238], [-0.124, 1.963, 21.037], [7.532, 0.214, 23.046], [3.717, 0.216, 21.53], [6.048, 2.771, 15.217], [5.398, 4.903, 15.582], [0.031, 8.853, 18.886], [4.829, 9.091, 18.831], [3.717, 3.718, 21.528], [6.878, 5.74, 18.724], [2.046, 0.168, 17.104], [4.019, 3.667, 19.448], [-0.122, 8.96, 21.037], [7.849, 1.964, 21.231], [1.13, 1.965, 22.623], [2.275, 7.215, 23.052], [0.008, 5.341, 18.957], [5.474, 10.417, 12.268], [9.803, 6.588, 11.734], [0.139, 4.479, 15.357], [5.086, 0.91, 15.654], [6.16, 6.759, 12.796], [3.738, 4.077, 13.837], [9.5, 1.478, 15.238], [9.35, 5.598, 17.355], [7.537, 8.232, 15.708], [1.801, 6.661, 15.47], [4.099, 5.856, 17.01], [1.282, 6.888, 18.694], [9.247, 7.209, 19.399], [2.898, 6.092, 13.763], [9.085, 8.945, 17.557], [0.17, 8.61, 15.029]]}, "run_times": ["melt and quench of 2 cells with the learned potential PET-MAD, 64 runs (160 atoms): 1,886 to 6,805 s each on 4 vCPUs (AMD EPYC, Intel Xeon).", "r²SCAN relaxation, 128 runs (160 atoms): 115 to 591 s each on 16 vCPUs (AMD EPYC, Intel Xeon).", "HSE06 single point, 4 runs (160 atoms): 429 to 851 s each on 16 vCPUs (AMD EPYC, Intel Xeon)."]}